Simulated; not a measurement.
{"what": "Modifying a surface, as before an etch: added H, on bare AlN(10-10)", "coverage": "12 H atoms in the cell, which is 13.0 per nm², or 2 for each (1×1) cell of the unreconstructed face", "series": "The coverage changes, through 2, 4, 6, 8, 12 and 18 in the cell.", "method": "Plane-wave PAW DFT in our DFT code, with a smooth cutoff centred on 570 eV, a Γ-centred 2×2 mesh, a dipole correction, and Gaussian smearing of 0.02 eV, extrapolated to zero. Slabs and gases were relaxed in r²SCAN+rVV10. RPBE, rev-vdW-DF2 and HSE06 are single points on the r²SCAN+rVV10 structures and lattice, and of those only rev-vdW-DF2 has dispersion. The cell keeps the untreated lattice, so a modified layer can be strained. Energies have no zero-point, thermal or spin–orbit terms, and none is a barrier. Each slab's energy had a search for lower electronic states, spin-polarised ones included (a lighter one in HSE06). Each gas is the lowest of a few shapes, in each functional's own lowest spin, which needn't be the measured ground state.", "starting_surface": "Al₄₈N₄₈, over 92.6 Å². The slab was cut from the bulk crystal, with 4 bilayers and a bare, relaxed back. The lowest 2 are held.", "search": "Basin hopping with short anneals, on the learned potentials PET-MAD-XS and PET-MAD-S (1.6), which have no spin, tried 19,577 structures, with the added atoms on the surface, in its bonds and beneath it. The lowest structures on like materials, at a lower coverage (repeated at other sites), at a neighbouring coverage (after a further search) and with other added elements were also tried here, first on a learned potential. The surface's own atoms could move, but none was added or lost. A structure didn't count if a molecule had come off (but for a hydride that hydrogen bonds hold), if two like added atoms had bonded, if one lay among the held atoms, or if it stood over 6 Å above the starting top. DFT calculated 16 of them and relaxed 2, with PET-MAD-S choosing the optimiser's steps. The lowest in this cell needn't be the real surface's form, nor one that it can reach.", "known_errors": "This surface's values haven't been checked against measurements. On elemental metals, r²SCAN+rVV10 overbound 14 measured adatoms by a mean 12% of their bonds (0.41 eV), and RPBE erred by 5%. Against nine measured enthalpies of reactions among main-group gases, the bare electronic energies were off by a mean 2% (0.16 eV) in r²SCAN+rVV10, 8% in RPBE, 5% in rev-vdW-DF2 and 2% in HSE06. Against four of tungsten's fluorides, which also lack spin–orbit coupling, r²SCAN+rVV10 overbound by a mean 7% (0.9 eV). Removal energies haven't been checked against measurements, and aren't etch rates. They can jump by several eV between coverages, with how well the hole heals. Of about 1,600 whose remaining atoms another calculation also reached, a fifth were over 10% lower with the rest in its lowest known form. RPBE's removal energies can be far below the others'. In one test each on Si, TiN and HfO₂, relaxing the slabs in RPBE at its own volume raised them by 1, 5 and 19% (up to 0.65 eV), which closed under a fifth of that difference. A second search, twice as hard and from another seed, ended over 0.05 eV a cell above or below the first in 3 of 78 plain overlayers, and in 33 of 76 rebuilt layers. Those 33 differed by a median 3% of the mean reaction energy (0.04 eV), and four by over 10%. On the same structures and one k-point, VASP differed from our DFT code by a mean 0.7% in both 173 reaction energies (0.01 eV) and 100 removal energies (0.03 eV).", "lowest_structure_in_r²SCAN+rVV10": "The added atoms lie on the surface, and break none of its back bonds.", "reaction_energies_eV (negative is downhill)": [{"reaction": "1/2 H₂(g) → H(surface)", "mean_from_the_starting_surface": {"r²SCAN+rVV10": -0.85, "RPBE": -0.69, "rev-vdW-DF2": -0.78, "HSE06": -0.84}, "methods_on_its_sign": "they agree", "mean_from_8_to_12_in_the_cell": {"r²SCAN+rVV10": -0.75, "RPBE": -0.59, "rev-vdW-DF2": -0.69, "HSE06": -0.75}}, {"reaction": "H(g) → H(surface)", "mean_from_the_starting_surface": {"r²SCAN+rVV10": -3.18, "RPBE": -2.98, "rev-vdW-DF2": -3.21, "HSE06": -3.11}, "methods_on_its_sign": "they agree"}], "taking_off_an_atom": {"about": "The energy to take one atom of the surface into the gas, alone or with ligands from within 5 Å. PET-MAD-S ranked up to 12 unlike atoms that have enough within that reach, mostly with only their own and the nearest others, and DFT relaxed what the easiest of those left behind. That had no further search, so each value is an upper bound on its reaction's energy in this cell. A lone atom was taken from a modified site. Bonds and moves are net changes, since a like atom can drop into the hole. Only these products were tried.", "from_this_surface": [{"leaves_as": "NH₃(g)", "its_unpaired_electrons_in_r²SCAN+rVV10": 0, "energy_eV": {"r²SCAN+rVV10": 6.06, "RPBE": 4.8, "rev-vdW-DF2": 5.72, "HSE06": 5.67}, "methods_on_the_sign": "they agree", "bonds_cut": {"Al–H": 2, "Al–N": 3}, "its_ligands": "It had 1 of its 3 ligands, and took 2 from other atoms.", "atoms_tried": 2, "largest_move_of_the_rest_Å": 0.16}]}, "the_modified_layer": {"about": "All in r²SCAN+rVV10, as means over each group. For the surface's own atoms, two numbers are the values before and after the modification. Bonds are judged by distance. A back bond joins two of the starting surface's atoms, other than H and terminal groups, and counts as broken once it's 25% longer or another atom has gone into it. ICOHP (more negative for a stronger covalent bond, and not a bond energy) and the bond order ICOBI come from our DFT code's own, still provisional projection, and compare only between bonds of the same elements. Bader's charges are left out where their basins are in doubt. Löwdin's depend on the projection, and show only trends.", "added_atoms": [{"atoms": "6 H, bonded to 1 Al", "height_over_those_Å": 1.51, "Bader_charge_e": -0.77, "Löwdin_charge_e": -0.21, "H–Al": {"length_Å": 1.592, "ICOHP_eV": -5.65, "ICOBI": 0.83}}, {"atoms": "6 H, bonded to 1 N", "height_over_those_Å": 0.96, "Bader_charge_e": 0.39, "Löwdin_charge_e": 0.33, "H–N": {"length_Å": 1.024, "ICOHP_eV": -8.61, "ICOBI": 0.84}}], "lowest_and_highest_added_atom_over_the_starting_top_Å": [0.96, 1.61], "mean_distance_to_the_nearest_like_added_atom_Å": {"H": 2.31}, "the_surface's_atoms": [{"atoms": "6 Al, bonded to 1 H of the added atoms", "rise_Å": 0.29, "Bader_charge_e": [2.43, 2.45], "change_of_Löwdin_charge_e": -0.24, "back_bonds_an_atom": {"before": 3.0, "kept": 3.0}, "kept_back_bonds": {"to": "N", "length_Å": [1.81, 1.904], "ICOHP_eV": [-6.41, -5.18], "ICOBI": [0.776, 0.589]}}, {"atoms": "6 N, bonded to 1 H of the added atoms", "rise_Å": 0.0, "Bader_charge_e": [-2.42, -2.08], "change_of_Löwdin_charge_e": 0.09, "back_bonds_an_atom": {"before": 3.0, "kept": 3.0}, "kept_back_bonds": {"to": "Al", "length_Å": [1.804, 1.892], "ICOHP_eV": [-6.81, -5.46], "ICOBI": [0.797, 0.587]}}], "broken_back_bonds_in_the_cell": 0}, "levels_eV": {"about": "The edges are the highest filled and lowest empty levels on the mesh, from the vacuum over the top face. The whole slab's are often states of its untreated back, so the upper half's take only levels with a third or more of their weight above about the starting slab's middle, and can jump by 1 eV or more as a level crosses that share. They are a thin slab's, which may be surface states, and aren't the bulk's ionisation energy or electron affinity.", "edges": {"r²SCAN+rVV10": {"before": {"whole_slab": [-5.83, -2.68], "upper_half": [-5.83, -2.68]}, "after": {"whole_slab": [-6.96, -3.68], "upper_half": [-7.42, "none near the gap"]}}, "HSE06": {"before": {"whole_slab": [-6.3, -2.43], "upper_half": [-6.3, -2.43]}, "after": {"whole_slab": [-7.51, -3.49], "upper_half": [-7.93, "none near the gap"]}}}, "rise_of_the_vacuum_level_over_the_held_atoms'_potential": {"r²SCAN+rVV10": 1.13, "RPBE": 1.14, "rev-vdW-DF2": 0.99, "HSE06": 1.19}}, "other_structures": {"others_that_r²SCAN+rVV10_relaxed_to_within_0.01_to_0.2_eV_a_cell": 0, "some_with_other_sites_or_bonds (which needn't be the next lowest)": [{"r²SCAN+rVV10_energy_above_this_one_eV_a_cell": 1.22, "added_atoms": "6 H bonded to 1 Al; 6 H bonded to 1 N. Broken bonds of the surface's own: 2. New ones: 2."}]}, "structure": {"about": "Relaxed in r²SCAN+rVV10, in Cartesian Å, and without its 48 deepest atoms.", "cell": [[10.556, 0.0, 0.0], [-4.685, 8.773, 0.0], [0.0, 0.0, 28.0]], "added": ["H -1.90 6.86 12.46", "H 0.84 8.32 12.46", "H 8.26 1.01 12.46", "H 3.18 3.93 12.46", "H 5.92 5.40 12.46", "H 0.44 2.47 12.46", "H 6.96 3.44 11.82", "H 4.22 1.98 11.82", "H -0.86 4.90 11.82", "H 1.48 0.52 11.82", "H 1.88 6.37 11.82", "H 4.62 7.83 11.82"], "others": ["Al -2.13 7.29 10.95", "Al 0.60 8.75 10.95", "Al 8.03 1.44 10.95", "Al 2.95 4.37 10.95", "Al 5.68 5.83 10.95", "Al 0.21 2.90 10.95", "N 4.39 1.67 10.86", "N 7.13 3.13 10.86", "N -0.69 4.59 10.86", "N 1.65 0.20 10.86", "N 2.05 6.05 10.86", "N 4.78 7.51 10.86", "N -3.24 6.07 10.01", "N 6.92 0.22 10.01", "N 4.58 4.61 10.01", "N -0.50 7.53 10.01", "N -0.90 1.69 10.01", "N 1.84 3.15 10.01", "Al 5.46 2.96 10.00", "Al -2.36 4.42 10.00", "Al 0.38 5.88 10.00", "Al 2.72 1.49 10.00", "Al 3.12 7.34 10.00", "Al -0.02 0.03 10.00", "N 5.75 2.42 8.22", "N -2.07 3.88 8.22", "N 3.01 0.95 8.22", "N 0.67 5.34 8.22", "N -4.41 8.26 8.22", "N 3.41 6.80 8.22", "Al -3.52 6.59 8.22", "Al 4.30 5.13 8.22", "Al -0.78 8.05 8.22", "Al 6.64 0.74 8.22", "Al -1.17 2.20 8.22", "Al 1.56 3.66 8.22", "Al 6.84 3.67 7.33", "Al -0.98 5.13 7.33", "Al 4.10 2.21 7.33", "Al 1.76 6.60 7.33", "Al 4.49 8.06 7.33", "Al 1.36 0.75 7.33", "N 5.94 5.34 7.32", "N 8.29 0.96 7.32", "N -1.87 6.80 7.32", "N 0.86 8.27 7.32", "N 0.47 2.42 7.32", "N 3.21 3.88 7.32"]}, "run_times": ["r²SCAN+rVV10 relaxation of the starting surface in our DFT code, with other functionals' single points (96 atoms): 544 s on 16 vCPUs (Intel Xeon).", "r²SCAN+rVV10 relaxations of a gas in our DFT code, with other functionals' single points, 3 runs (1 to 4 atoms): 29 to 164 s each on 8 vCPUs (AMD EPYC).", "relaxations with the treatment undone, on the learned potential PET-MAD-S (1.6): 56 s on 16 vCPUs (Intel Xeon).", "HSE06 single points in our DFT code, from r²SCAN+rVV10's states (96 atoms): 525 s on 32 vCPUs (AMD EPYC 9755).", "basin hopping on the learned potentials PET-MAD-XS and PET-MAD-S (1.6), 3 runs (108 atoms): 2,324 to 3,198 s each on 16 vCPUs (AMD EPYC, Intel Xeon).", "r²SCAN+rVV10 relaxations of a coverage's candidates in our DFT code, with other functionals' single points (108 atoms): 2,389 s on 16 vCPUs (Intel Xeon).", "relaxations with a learned potential, and not DFT, 4 runs (108 atoms): 1 to 3 s each on one shared H100.", "r²SCAN+rVV10 relaxations of the surfaces that products leave behind, in our DFT code, with other functionals' single points (104 atoms): 1,432 s on 16 vCPUs (Intel Xeon).", "HSE06 single points in our DFT code, from r²SCAN+rVV10's states (108 atoms): 35 s on one H100."]}